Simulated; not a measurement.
{"formula": "Zn2SiO5", "space_group": "Imm2", "property": "spin–orbit splittings at the band edges", "method": {"name": "r²SCAN with spin–orbit coupling", "program": "dft", "known_error": "In our tests on 11 semiconductors with no atom heavier than tellurium, r²SCAN's split-off energies were typically 5% under the measured ones (in Carrier and Wei, arXiv:cond-mat/0403409), while its gaps are usually too narrow, and its spin splittings have had only one test against measurement (Sakano et al., arXiv:1205.3005)."}, "notes": ["The bands, and so the gap, were made self-consistent with spin–orbit coupling, with no atom moved.", "Coordinates of k are in the reciprocal axes of the conventional cell.", "The remaining notes are on the crystal's structure and ground state.", "The gap in r²SCAN is typically 20 to 30% too narrow, by our tests."], "values": {"r²SCAN_gap_without_the_coupling_eV": 2.93, "r²SCAN_gap_with_the_coupling_eV": 2.93, "valence_top_at": "near k = (0.42, 0, 0)", "conduction_bottom_at": "Γ", "valence_spin_splitting_meV": 1, "conduction_spin_splitting_meV": 0, "conduction_spin_splitting_coefficient_α_eV_Å": "under 0.05"}, "structure": {"cell": {"a": 7.686, "b": 11.125, "c": 5.078}, "sites": [["Zn", "8e", 0.2222, 0.1541, 0], ["Si", "4d", 0, 0.1376, 0.488], ["O", "2a", 0, 0, 0.3782], ["O", "2b", 0, 0.5, 0.629], ["O", "4c", 0.3471, 0, 0.9613], ["O", "4d", 0, 0.1431, 0.8072], ["O", "8e", 0.1733, 0.1996, 0.3665]], "relaxed_in": "r²SCAN", "starting_structure": "a calculated one from the Alexandria database"}, "ground_state": {"method": "r²SCAN", "program": "dft", "energy_above_hull_meV_per_atom": 115, "magnetic_order": "none"}, "notes_on_the_results": {"notes": ["Without the coupling, neither edge is a threefold level that lies clear of the other bands, so no split-off energy is given.", "Spins at the valence edge: the band's two branches lie within 1 meV of each other. The edge is a valley away from the k-points at which time reversal makes them meet, so it has no linear coefficient.", "Spins at the conduction edge: the band's two branches lie within 1 meV of each other. Near Γ they have no splitting that is linear in k, or one with a coefficient under 0.05 eV Å."]}, "run_times": {"this_property": ["r²SCAN+SOC single point with band energies (16 atoms, 45 k-points, with a search for the band edges over many further k-points): 42 s on 16 vCPUs (AMD EPYC)."]}}